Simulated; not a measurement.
{"material": "amorphous SiO₂/largely crystalline HfO₂ with an oxide layer of 75% V and 25% Sn", "family": "dipole layers between amorphous silica and largely crystalline hafnia", "design": {"dopant": "Sn", "codopant": "V", "share": 75}, "added_cations_1e14_per_cm2": {"Sn": 1.81, "V": 5.44}, "method": "Learned potentials made this structure. NEP89 quenched the two films, and PET-MAD relaxed them, and then, with every mass set to 25 u, melted the middle of the stack at 5000 K, held it at 3200 K for 4.5 ps, cooled it to 1400 K in 9 ps and then to 100 K, and relaxed it. r²SCAN at 500 eV (PAW, Γ point, dipole correction) then relaxed it for up to 12 steps, towards 0.12 eV/Å. Atoms tagged 0 stayed where the potentials put them, and those tagged 2 moved as one body. The undoped stacks' and crystalline oxides' values were calculated beforehand in the DFT code, with the same PAW files. A threshold shift is the vacuum step of a blank, which is the same stack with a layer of HfO₂, less this stack's.", "check_against_measurements": "This method missed its check: for six elements, differences between mean shifts were 0.32 V off, where 0.25 was allowed and predicting no change gives 0.44. That supports a large change's direction, and not its size. The other quantities are unchecked. No measured shift was compared for Sn. No measured shift was compared for V.", "limits": "There is no silicon channel, gate metal or fixed charge, and the layer was put at the interface by hand. The potentials have no explicit long-range electrostatics. PET-MAD's energies favour large dipoles more than r²SCAN's do, so it probably exaggerates differences between layers. The slab's free faces can set its gap. The melt's height is fixed by an assumed volume for each oxide, which the added thickness mostly repeats.", "note": "This is one small glass. Its step scatters from glass to glass by 0.6 to 1.2 V, depending on the layer, so only the mean of many is a prediction. A state's shares are as the DFT code divides it among the atoms, and another division would give other shares.", "zero_of_the_shifts": "The blank only adds HfO₂ to HfO₂, which should shift nothing, yet its vacuum step lies 0.26 ± 0.05 V from that of the stack with no layer, for an unknown cause. So the zero of these shifts is unsure by about that much, and those from the blank were mostly more negative than the measured ones. This layer's mean shift is negative from the blank and positive from the stack with no layer, so the calculation doesn't show which way it moves a threshold.", "threshold_shift_of_all_cells_V": {"mean": -0.144, "standard_error": 0.078, "cells": 119, "mean_from_the_stack_with_no_layer": 0.134}, "r2SCAN": {"vacuum_step_hafnia_less_silica_eV": -1.571, "slab_gap_eV": 1.926, "highest_filled_state_shares": {"O": 0.96, "Si": 0.0, "Hf": 0.0, "Sn": 0.03, "V": 0.01}, "lowest_empty_state_shares": {"O": 0.24, "Si": 0.0, "Hf": 0.02, "Sn": 0.0, "V": 0.73}, "threshold_shift_V": 0.544, "largest_force_left_eV_per_angstrom": 0.113, "dopants": {"Sn": {"effective_coordination_number": 4.74, "oxygen_bond_angstrom": 2.011, "share_of_its_oxygens_on_Si": 0.12, "share_of_its_oxygens_on_Hf": 0.25}, "V": {"effective_coordination_number": 3.87, "oxygen_bond_angstrom": 1.715, "share_of_its_oxygens_on_Si": 0.23, "share_of_its_oxygens_on_Hf": 0.45}}, "Si_O_Si_bridges": 45, "oxygens_on_one_Si": 6, "O_O_bonds": 0}, "structure_from_the_learned_potentials": {"cell_angstrom": [10.5, 10.5, 30.0], "elements": "O Si O Si O O O O O O Si O Si O O O O Si O Si O O O Si O O Si O O O O Si Si Si O O Si O Si O O O O O O O Si Si Si O Si O Si Si O Si O O O O Si O Si Si O O O O O O Si O O Hf O O O O O O O Hf O O Hf O O Hf Hf Hf Hf O O O O O Hf O O O O O Hf O Hf Hf Hf O Hf O Hf Hf O O O Hf O Hf Hf O O O O Hf O O O O O O Hf O O Hf O O Hf O O Hf Hf O O O Sn O O V O O O V O O Sn O O V V O O V O O O O O O O V O", "tags": "100011000101101101011011100110011111000111001110001001111000010000000100112112122211122211122211212112212121122112112112212212222112221121122211111111111111111111111111111", "positions_angstrom": [[1.447, 2.466, 10.742], [8.499, 0.38, 6.536], [6.005, 5.307, 8.128], [9.253, 5.872, 7.071], [8.848, 1.949, 11.081], [7.197, 3.669, 9.678], [2.183, 1.842, 8.316], [8.112, 10.235, 7.979], [0.698, 2.908, 6.396], [6.212, 9.08, 9.507], [9.8, 2.844, 7.243], [7.313, 6.942, 10.34], [0.955, 1.612, 9.448], [5.594, 0.103, 7.509], [2.99, 3.967, 12.212], [9.606, 10.395, 12.414], [1.512, 9.627, 7.985], [6.398, 8.192, 10.843], [10.091, 1.973, 8.58], [8.868, 7.169, 9.903], [4.58, 3.73, 10.076], [7.318, 10.379, 5.524], [6.68, 1.09, 9.798], [4.142, 4.65, 11.336], [6.759, 2.796, 12.032], [7.854, 5.862, 6.238], [1.434, 7.113, 6.221], [1.594, 2.376, 13.594], [0.792, 8.691, 11.816], [1.994, 0.681, 5.956], [9.397, 4.352, 7.609], [1.088, 7.664, 12.987], [10.256, 9.686, 11.104], [1.55, 3.207, 12.178], [7.16, 8.867, 12.072], [4.91, 7.923, 11.43], [5.011, 2.874, 6.321], [5.503, 6.865, 6.02], [4.252, 7.87, 6.028], [9.29, 8.709, 10.226], [2.766, 8.339, 9.961], [0.566, 0.193, 10.14], [9.069, 6.907, 8.334], [4.816, 9.271, 5.312], [9.778, 6.085, 10.684], [3.533, 5.929, 10.565], [6.81, 4.264, 12.751], [2.5, 8.381, 8.377], [2.096, 2.129, 6.712], [8.59, 2.023, 6.513], [3.414, 7.424, 11.138], [5.71, 4.23, 5.74], [5.738, 3.947, 9.004], [9.763, 5.411, 12.154], [6.699, 4.0, 14.346], [7.384, 2.332, 10.56], [8.228, 5.028, 12.52], [1.685, 7.072, 7.841], [0.053, 6.23, 6.103], [9.991, 10.393, 6.23], [1.025, 9.971, 6.455], [5.469, 5.021, 12.211], [6.66, 10.376, 8.691], [6.28, 5.552, 6.527], [3.852, 8.416, 7.495], [5.303, 1.534, 5.439], [3.381, 3.003, 6.287], [5.571, 2.79, 7.865], [1.128, 8.597, 5.626], [0.258, 4.162, 12.219], [5.718, 0.02, 5.886], [2.946, 6.941, 5.536], [8.086, 5.818, 16.023], [7.971, 3.993, 19.256], [6.369, 9.294, 22.868], [4.833, 0.138, 20.966], [3.603, 0.784, 18.548], [6.366, 4.047, 22.869], [6.352, 2.655, 19.038], [8.119, 3.721, 24.68], [8.119, 8.972, 24.681], [4.617, 5.161, 23.163], [4.021, 2.626, 20.251], [1.027, 0.208, 21.131], [4.553, 2.51, 18.058], [9.868, 9.295, 22.864], [1.125, 1.279, 24.628], [8.117, 10.41, 23.154], [9.528, 6.771, 20.489], [2.819, 0.968, 20.499], [6.364, 6.548, 20.576], [9.871, 1.32, 22.673], [4.619, 1.279, 24.627], [2.865, 4.048, 22.87], [8.355, 0.826, 17.269], [6.409, 5.409, 18.932], [4.619, 10.409, 23.155], [5.066, 7.565, 19.372], [1.116, 3.719, 24.688], [8.276, 0.177, 21.051], [7.166, 9.83, 15.596], [6.368, 6.571, 22.678], [2.867, 7.825, 24.259], [8.04, 5.227, 21.012], [2.867, 2.572, 24.255], [2.795, 4.286, 20.306], [9.868, 2.574, 24.256], [1.11, 8.332, 14.469], [10.128, 1.616, 20.561], [1.113, 8.972, 24.682], [1.118, 5.159, 23.162], [9.79, 4.897, 17.064], [5.858, 7.635, 14.599], [2.87, 1.325, 22.667], [3.407, 4.125, 18.334], [2.313, 7.436, 20.696], [4.614, 3.719, 24.683], [4.497, 5.856, 18.094], [4.673, 9.517, 19.066], [9.871, 4.044, 22.868], [8.111, 1.282, 24.625], [0.532, 7.983, 20.322], [1.124, 6.531, 24.631], [1.117, 10.411, 23.154], [5.469, 4.386, 16.81], [2.872, 6.575, 22.675], [2.866, 9.299, 22.873], [9.867, 6.571, 22.678], [8.12, 6.531, 24.633], [4.516, 5.316, 21.063], [6.701, 1.219, 20.541], [6.366, 1.321, 22.669], [4.619, 8.968, 24.681], [6.369, 7.823, 24.26], [1.438, 2.622, 20.424], [9.832, 3.484, 18.583], [9.868, 7.827, 24.257], [0.551, 6.593, 16.667], [9.208, 5.89, 18.72], [6.366, 2.574, 24.253], [8.12, 5.161, 23.16], [4.618, 6.528, 24.637], [2.942, 9.226, 20.05], [8.312, 2.612, 20.66], [6.245, 9.384, 13.731], [2.386, 8.744, 16.717], [5.167, 9.345, 17.108], [9.967, 0.389, 17.236], [8.03, 3.573, 16.943], [2.914, 2.468, 16.151], [2.612, 7.254, 12.556], [1.477, 2.517, 15.377], [7.881, 7.802, 20.495], [10.492, 0.612, 18.801], [4.259, 8.35, 15.564], [2.782, 6.236, 19.24], [10.104, 9.184, 16.828], [6.99, 4.529, 15.979], [8.573, 1.282, 12.793], [3.943, 6.664, 16.469], [4.323, 9.82, 14.235], [6.597, 0.11, 16.944], [0.651, 3.923, 15.855], [10.459, 6.511, 13.14], [9.227, 2.196, 13.925], [1.208, 5.414, 21.09], [6.481, 10.464, 18.89], [7.093, 0.66, 13.374], [0.48, 1.204, 16.09], [0.912, 8.163, 16.2], [5.709, 1.456, 16.57]]}, "structure_after_r2SCAN": {"cell_angstrom": [10.5, 10.5, 30.0], "elements": "O Si O Si O O O O O O Si O Si O O O O Si O Si O O O Si O O Si O O O O Si Si Si O O Si O Si O O O O O O O Si Si Si O Si O Si Si O Si O O O O Si O Si Si O O O O O O Si O O Hf O O O O O O O Hf O O Hf O O Hf Hf Hf Hf O O O O O Hf O O O O O Hf O Hf Hf Hf O Hf O Hf Hf O O O Hf O Hf Hf O O O O Hf O O O O O O Hf O O Hf O O Hf O O Hf Hf O O O Sn O O V O O O V O O Sn O O V V O O V O O O O O O O V O", "tags": "100011000101101101011011100110011111000111001110001001111000010000000100112112122211122211122211212112212121122112112112212212222112221121122211111111111111111111111111111", "positions_angstrom": [[1.454, 2.512, 10.73], [8.499, 0.38, 6.536], [6.005, 5.307, 8.128], [9.253, 5.872, 7.071], [8.89, 1.947, 11.036], [7.207, 3.662, 9.663], [2.183, 1.842, 8.316], [8.112, 10.235, 7.979], [0.698, 2.908, 6.396], [6.218, 9.046, 9.451], [9.8, 2.844, 7.243], [7.391, 7.009, 10.442], [0.964, 1.634, 9.449], [5.594, 0.103, 7.509], [3.044, 3.974, 12.225], [9.621, 10.423, 12.412], [1.512, 9.627, 7.985], [6.426, 8.26, 10.841], [10.091, 1.973, 8.58], [8.928, 7.17, 9.914], [4.617, 3.698, 10.106], [7.318, 10.379, 5.524], [6.686, 1.074, 9.807], [4.206, 4.639, 11.355], [6.827, 2.761, 12.022], [7.854, 5.862, 6.238], [1.434, 7.113, 6.221], [1.682, 2.319, 13.555], [0.912, 8.807, 11.914], [1.994, 0.681, 5.956], [9.397, 4.352, 7.609], [1.156, 7.67, 12.991], [10.335, 9.71, 11.137], [1.608, 3.214, 12.177], [7.13, 9.129, 11.98], [4.953, 7.934, 11.437], [5.011, 2.874, 6.321], [5.503, 6.865, 6.02], [4.252, 7.87, 6.028], [9.425, 8.68, 10.264], [2.786, 8.311, 9.959], [0.617, 0.216, 10.157], [9.069, 6.907, 8.334], [4.816, 9.271, 5.312], [9.827, 6.033, 10.64], [3.637, 5.918, 10.556], [6.887, 4.228, 12.742], [2.5, 8.381, 8.377], [2.096, 2.129, 6.712], [8.59, 2.023, 6.513], [3.471, 7.41, 11.122], [5.71, 4.23, 5.74], [5.738, 3.947, 9.004], [9.818, 5.418, 12.135], [6.815, 3.92, 14.334], [7.42, 2.321, 10.528], [8.292, 5.007, 12.507], [1.685, 7.072, 7.841], [0.053, 6.23, 6.103], [9.991, 10.393, 6.23], [1.025, 9.971, 6.455], [5.538, 4.987, 12.235], [6.66, 10.376, 8.691], [6.28, 5.552, 6.527], [3.852, 8.416, 7.495], [5.303, 1.534, 5.439], [3.381, 3.003, 6.287], [5.571, 2.79, 7.865], [1.128, 8.597, 5.626], [0.35, 4.208, 12.276], [5.718, 0.02, 5.886], [2.946, 6.941, 5.536], [8.274, 5.693, 16.02], [8.045, 3.939, 19.29], [6.462, 9.317, 22.804], [4.909, 0.113, 20.91], [3.705, 0.754, 18.479], [6.459, 4.07, 22.806], [6.464, 2.611, 18.988], [8.212, 3.744, 24.616], [8.211, 8.995, 24.617], [4.709, 5.184, 23.099], [4.132, 2.604, 20.176], [1.098, 0.251, 21.062], [4.675, 2.456, 18.002], [9.96, 9.318, 22.801], [1.218, 1.302, 24.564], [8.21, 10.433, 23.091], [9.672, 6.74, 20.442], [2.898, 0.957, 20.438], [6.488, 6.57, 20.516], [9.963, 1.343, 22.61], [4.712, 1.302, 24.563], [2.958, 4.071, 22.806], [8.52, 0.67, 17.297], [6.532, 5.394, 18.901], [4.712, 10.432, 23.092], [5.151, 7.542, 19.331], [1.208, 3.742, 24.624], [8.362, 0.159, 20.975], [7.334, 9.73, 15.607], [6.461, 6.594, 22.614], [2.96, 7.848, 24.196], [8.136, 5.235, 20.976], [2.96, 2.595, 24.191], [2.914, 4.272, 20.233], [9.961, 2.597, 24.192], [1.245, 8.227, 14.519], [10.22, 1.688, 20.442], [1.206, 8.995, 24.618], [1.21, 5.182, 23.099], [9.926, 4.732, 17.091], [5.98, 7.684, 14.468], [2.963, 1.348, 22.604], [3.551, 4.09, 18.253], [2.428, 7.411, 20.607], [4.706, 3.742, 24.62], [4.636, 5.824, 18.046], [4.747, 9.495, 19.011], [9.964, 4.067, 22.805], [8.203, 1.305, 24.561], [0.65, 7.963, 20.208], [1.217, 6.554, 24.568], [1.209, 10.434, 23.091], [5.658, 4.333, 16.787], [2.965, 6.598, 22.612], [2.959, 9.322, 22.809], [9.96, 6.594, 22.614], [8.212, 6.554, 24.57], [4.61, 5.318, 20.997], [6.789, 1.183, 20.502], [6.459, 1.344, 22.605], [4.712, 8.991, 24.617], [6.461, 7.846, 24.196], [1.56, 2.642, 20.356], [9.9, 3.28, 18.717], [9.961, 7.85, 24.193], [0.698, 6.425, 16.663], [9.381, 5.737, 18.711], [6.458, 2.596, 24.189], [8.212, 5.184, 23.096], [4.711, 6.551, 24.574], [3.023, 9.215, 19.991], [8.348, 2.606, 20.722], [6.333, 9.499, 13.737], [2.548, 8.576, 16.757], [5.281, 9.291, 17.06], [10.131, 0.251, 17.22], [8.214, 3.441, 16.921], [3.039, 2.316, 16.095], [2.649, 7.201, 12.526], [1.592, 2.368, 15.34], [8.027, 7.771, 20.364], [10.738, 0.604, 18.724], [4.382, 8.308, 15.498], [2.894, 6.203, 19.148], [10.275, 9.021, 16.895], [7.169, 4.412, 15.964], [8.627, 1.337, 12.78], [4.176, 6.59, 16.375], [4.407, 9.865, 14.27], [6.726, 0.024, 16.935], [0.792, 3.751, 15.91], [10.458, 6.582, 13.084], [9.361, 2.294, 13.82], [1.311, 5.43, 21.018], [6.568, 10.41, 18.852], [7.206, 0.776, 13.559], [0.587, 1.028, 15.978], [1.066, 8.008, 16.244], [5.882, 1.396, 16.538]]}, "run_times": ["melt and quench of 2 cells with the learned potential PET-MAD, 64 runs (171 atoms): 2,137 to 6,844 s each on 4 vCPUs (AMD EPYC, Intel Xeon).", "r²SCAN relaxation, 128 runs (171 atoms): 112 to 1,856 s each on 16 vCPUs (AMD EPYC, Intel Xeon).", "HSE06 single point, 4 runs (171 atoms): 634 to 1,281 s each on 16 vCPUs (AMD EPYC, Intel Xeon)."]}